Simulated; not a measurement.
{"kind": "the pinning of a ferroelectric domain wall by a point defect", "material": "HfO₂", "phase": "the polar orthorhombic phase (Pca2₁), with its long axis a, its polar and spacer layers of oxygen stacked along b, and its polar axis c. Its non-polar parent is taken as the cubic fluorite", "condition": "on its own relaxed lattice", "wall": "180° wall on (100), with the tetragonal pattern kept and the polar layers in register", "domains": "B is A under the operation (−a,b,−c) about a cation's site of the cubic fluorite. The tetragonal pattern is the oxygen columns' alternating shift along a.", "route": "As the wall moves, each oxygen stays within its own tetrahedron of cations.", "defect": "La in place of Hf paired with a vacancy of O, with a charge of +1", "site": "at (0.5, 0, 0.5) and (0.25, −0.25, 0.25) of the non-polar parent's cell. The oxygen's site has 3 cation neighbours in A and 3 in B", "method": "Plane-wave PAW DFT at 0 K, with no applied field and no zero-point energy, in our DFT code, whose builds are named with the runs below. The main method is r²SCAN+rVV10, on whose forces the structures were relaxed. The periodic cell has 192 sites and two walls, and is 42 Å long. Its vectors are held at the clean cell's, midway through a step. The defect repeats every 7.1 Å along the wall, one to 51 Å², and every energy is for that area. A uniform background balances its charge, with no correction. Its images make a charged sheet, whose field can attract a wall that is more polarisable than a domain. One wall was put at 6 places, 2.6 Å apart. At each, the defect began on its own site, wherever the switching had carried that, and its diffusion wasn't searched. Deep in a domain the defect lies 11.1 Å or more from either wall. Each time DFT relaxed it, the learned potential PET-MAD then relaxed 11 shaken copies, and DFT tried the lowest other forms that it found, and those from the wall's other places, if any. PET-MAD also relaxed up to 22 starts each time with one nearby oxygen moved by about 1 Å. DFT tried up to three low forms from those, and any like forms from the other places, short of a hop, which lowered 1 of the 8 structures, by up to 0.05 eV. Switching carries one part of the defect along, and a wall that leaves it behind wasn't calculated. At its lowest place, the host's moves and any empty site count from a clean cell whose wall lies only about there, which can shift them by 0.1 Å or more. A climbing elastic band joins each place to the next. It began on the clean wall's path, and on another too where PET-MAD found a lower one from other orders of the moving rows. Those bands passed a lower form, which was relaxed as a further place, without shaken copies. Its band was split there, and the parts were relaxed again. The values in r²SCAN, PBEsol, LDA and HSE06 are single points on the main method's structures, stretched to each one's own lattice, which tend to agree better than separate relaxations would. Our DFT code's energies are on a shifted 2×2×1 k-mesh, at a cutoff of 540 eV (510 in HSE06). Its search for lower electronic states was on for each of those points, which were closed shells, without spin.", "numerical_checks": "For 55 cases in AlN, GaN and ZnO, a cell of 1.5 or 2 times the area, with longer columns, changed 54 bindings by 0.012 eV on average (7% of their mean size, and 0.15 eV at most, though some under 0.04 eV rose by half or more), and one by 0.22 eV, or 46% (GaN's N vacancy with a charge of +3, which took another form in the wider cell). But the barrier through the defect, less the clean wall's, fell in 46 of the 47 that have one, on average by about 100% of its mean size, and in nine enough to change its sign. For three defects in PbTiO₃, at 2.25 times the area, those two changes were 27% and 87%. For six at HfO₂'s Pbca wall, at twice the area, they were 7% and 104%, and for a charged vacancy the second changed sign. At another of HfO₂'s (010) walls three bindings fell by 8 to 38%, most for a charged vacancy that had held the wall partway through a step. So barriers, and such bindings, hold only for the cell that is named. Other walls of fluorites, and the niobates, hadn't been compared so. In 16 cases VASP's bindings on the same structures differed by 4% on average. Three times as many shaken copies changed none of 15 defects in AlN, HfO₂ and PbTiO₃ by over 1 meV, but shakes can miss a lower form altogether. Only fluorites can have had such starts, and the method says if they did. ", "series": ["The 180° wall on (100), with the tetragonal pattern kept and the polar layers in register, moving so that each oxygen stays within its own tetrahedron of cations, in HfO₂, on its own relaxed lattice, with a defect at (0.5, 0, 0.5) and (0.25, −0.25, 0.25) of the non-polar parent's cell, in a supercell of 192 sites, changing the defect", "The 180° wall on (100), with the tetragonal pattern kept and the polar layers in register, moving so that each oxygen stays within its own tetrahedron of cations, with La in place of a cation paired with a vacancy of O, with a charge of +1, at (0.5, 0, 0.5) and (0.25, −0.25, 0.25) of the non-polar parent's cell, in a supercell of 192 sites, changing the crystal"], "lab_check": "No measured wall energy, barrier or binding energy was found for HfO₂ or ZrO₂, so these values are unchecked. Of the first twelve 180° walls calculated in Hf₀.₅Zr₀.₅O₂, the main method's lowest is the one that is locally Pbca, which is the one that has been imaged (PMC8814215). That is a weak test, since earlier calculations agree. A preprint's line scans find more La at two of HfO₂'s walls than in the domains (arXiv:2603.15041), and our mark, set beforehand, was that La paired with a vacancy binds by over 0.05 eV at more than half of the walls. It does so at four of the six that were calculated, one of them by only 0.07 eV, and the other two give no binding, since the vacancy hops. That too is weak, as it tests only a sign, and our rule for telling a hop was settled after those runs.", "doubts": ["The defect's own distortion blurs where the wall lies, so the wall's places are only numbered, as the bands join them. A wall can slide as it relaxes, and several starts can end as one, so the numbered places needn't be those where it was put, nor evenly spaced.", "A free wall's step shifts one domain by 0.7 Å against the other. The fixed cell hinders that, which favours places midway through a step.", "Some of these results are doubtful; see the notes after them."], "frame": "The wall lies in the xy plane, with the domain A above it and B below, and a step moves it upwards, so that B grows. From the non-polar parent, A's cations are shifted against its anions towards +x, and B's towards −x, and at a 90° wall both towards +z as well. A row is a line of atoms along x.", "meanings": "The binding energy is how far the lowest of the wall's places lies below the defect deep in the domain that it prefers. It's about zero or negative for a defect that repels the wall. It's counted from the named site, and another may be far lower even in a domain. The highest climb is the largest rise from any place to a later one as the wall passes, where steps beyond those calculated are taken to have the clean barrier.", "binding_energy_eV": {"r²SCAN+rVV10": 0.364, "r²SCAN": 0.32, "PBEsol": 0.316, "LDA": 0.34, "HSE06": 0.32}, "energy_deep_in_B_less_that_deep_in_A_eV": {"r²SCAN+rVV10": -0.96, "r²SCAN": -0.875, "PBEsol": -0.79, "LDA": -0.871, "HSE06": -0.752}, "clean_wall's_barrier_eV": {"r²SCAN+rVV10": 0.308, "r²SCAN": 0.321, "PBEsol": 0.321, "LDA": 0.316, "HSE06": 0.337}, "barrier_of_the_step_through_the_defect_upwards_and_downwards_eV": {"r²SCAN+rVV10": [0.531, 0.184], "r²SCAN": [0.511, 0.219], "PBEsol": [0.485, 0.2], "LDA": [0.485, 0.178], "HSE06": [0.464, 0.238]}, "highest_climb_to_pass_the_defect_upwards_and_downwards_eV": {"r²SCAN+rVV10": [0.723, 1.633], "r²SCAN": [0.681, 1.517], "PBEsol": [0.671, 1.427], "LDA": [0.698, 1.526], "HSE06": [0.683, 1.409]}, "agreement": "The methods agree on the sign of the defect's binding energy to the wall, and span 13% of the largest value. The methods agree on the sign of the barrier of the step through the defect, as the mean of its two directions, less the clean wall's, and span 73% of the largest value. The methods agree on the sign of the highest climb to pass the defect, in the harder direction, less the clean wall's barrier, and span 19% of the largest value.", "as_the_wall_passes": {"states": ["defect deep in A", "wall at place 1", "top of band 1", "wall at place 2", "top of band 2", "wall at place 3, in a changed form", "top of band 3", "wall at place 4", "top of band 4", "wall at place 5", "defect deep in B"], "energies_eV": {"r²SCAN+rVV10": [0.0, -0.046, -0.043, -1.325, -0.794, -0.978, -0.854, -0.944, -0.602, -0.92, -0.96], "r²SCAN": [0.0, -0.019, -0.012, -1.196, -0.685, -0.904, -0.778, -0.876, -0.515, -0.842, -0.875], "PBEsol": [0.0, -0.003, 0.015, -1.107, -0.621, -0.821, -0.711, -0.804, -0.435, -0.762, -0.79], "LDA": [0.0, -0.038, -0.019, -1.21, -0.725, -0.904, -0.795, -0.877, -0.513, -0.837, -0.871], "HSE06": [0.0, -0.012, -0.002, -1.072, -0.608, -0.846, -0.719, -0.787, -0.388, -0.727, -0.752]}}, "in_r²SCAN+rVV10": {"clean_wall_energy_mJ_per_m2": 276, "single_domain": {"lattice_Å": {"a": 5.231, "b": 5.018, "c": 5.043}, "change_of_polarisation_as_the_wall_passes_by_Berry_phases_µC_per_cm2": 108.0}, "deep_in_A": {"La in place of Hf": {"distances_to_the_nearest_counter_ions_Å": [2.17, 2.28, 2.34, 2.4, 2.41, 2.42, 2.69, 3.46], "Bader_charge": 2.12}, "a vacancy of O": {"distances_of_the_nearest_counter_ions_from_the_empty_site_Å": [2.04, 2.27, 2.4, 3.26]}, "from_the_first_part_to_the_second_Å": [-1.77, 0.81, -0.63], "furthest_move_of_a_host_atom": "O, by 0.41 Å"}, "deep_in_B": {"La in place of Hf": {"distances_to_the_nearest_counter_ions_Å": [2.27, 2.31, 2.38, 2.45, 2.47, 2.48, 2.81, 3.14], "Bader_charge": 2.11}, "a vacancy of O": {"distances_of_the_nearest_counter_ions_from_the_empty_site_Å": [1.71, 2.34, 2.39, 3.29]}, "from_the_first_part_to_the_second_Å": [-0.63, 1.43, -0.71], "furthest_move_of_a_host_atom": "O, by 0.36 Å"}, "at_the_lowest_of_the_wall's_places": {"La in place of Hf": {"distances_to_the_nearest_counter_ions_Å": [2.2, 2.28, 2.34, 2.45, 2.5, 2.61, 2.64, 3.03], "Bader_charge": 2.13}, "a vacancy of O": {"distances_of_the_nearest_counter_ions_from_the_empty_site_Å": [1.72, 2.28, 2.38, 3.01]}, "from_the_first_part_to_the_second_Å": [-0.83, 1.35, -0.68], "furthest_move_of_a_host_atom": "O, by 0.72 Å"}}, "from_the_last_filled_level_to_the_first_empty_one_on_the_k-mesh_deep_in_A_deep_in_B_and_at_the_lowest_place_eV": {"about": "The charged sheet bends the bands across this cell, which can narrow these by 1 eV or more, and in a squat cell its images can widen them. So they're neither the crystal's gap nor a lone defect's level.", "r²SCAN+rVV10": [3.04, 3.28, 4.09], "HSE06": [4.06, 4.24, 5.12], "with_the_walls_and_no_defect": {"r²SCAN+rVV10": 4.85, "HSE06": 6.02}}, "structure_in_r²SCAN+rVV10": {"about": "The atoms within 3.9 Å of the first-named part of the defect at the lowest of the wall's places, in Å from it.", "atoms": ["La 0.000 0.000 0.000", "O 1.048 1.716 0.895", "O -1.204 -1.378 1.368", "O 1.561 -1.315 -1.141", "O -1.090 -1.705 -1.385", "O 1.442 -1.275 1.601", "O -1.518 1.266 1.706", "O 1.677 1.251 -1.605", "O -0.528 0.624 -2.920", "O -0.973 3.099 -1.113", "Hf 0.296 2.406 -2.494", "Hf -2.313 -0.378 -2.643", "Hf 2.528 -2.484 0.296", "O -2.999 1.205 -1.485", "Hf -2.236 -2.766 0.129", "Hf -2.515 2.533 0.296", "Hf 2.808 2.252 0.129", "Hf 0.418 -2.690 -2.371", "O 0.916 0.746 3.414", "Hf 0.237 2.484 2.644", "Hf 0.139 -2.617 2.611", "O 0.844 -3.538 0.795", "Hf -2.279 -0.246 2.938", "Hf 2.831 -0.214 -2.484"]}, "notes_on_the_results": {"doubts": ["In 1 of the 7 relaxed structures, which are marked below, a host atom lies over 1 Å from its place in the clean cell, so the defect has changed its form there. Any value that rests on them includes that change, which in so narrow a cell can take in a whole layer of oxygen. Such a layer can be half reversed, so the wall's places are then only nominal, a lower form at one place may have been refused as another's, and one step's barrier isn't like for like with other defects'.", "The clean barrier in this cell is 12% below that of the same wall in its narrowest cell, for equal areas."]}, "run_times": ["r²SCAN+rVV10 relaxation of the unit cell in our DFT code, with starts or steps proposed by the learned potential PET-MAD, and its Berry phases (12 atoms): 73 s on 8 vCPUs (AMD EPYC).", "r²SCAN+rVV10 relaxations and elastic bands of a clean wall in our DFT code, with starts or steps proposed by the learned potential PET-MAD (96 atoms): 3,454 s on 8 vCPUs (AMD EPYC).", "r²SCAN+rVV10 single points in our DFT code, with a search for lower electronic states (96 atoms): 697 s on 8 vCPUs (AMD EPYC).", "r²SCAN+rVV10 relaxations and elastic bands of the clean wall in the defect's cell, in our DFT code, with starts or steps proposed by the learned potential PET-MAD (192 atoms): 2,606 s on 32 vCPUs (AMD EPYC).", "r²SCAN+rVV10 relaxations of the defect with the wall at one place, in our DFT code, with starts or steps proposed by the learned potential PET-MAD, 9 runs (191 atoms): 132 to 1,550 s each on 16 vCPUs (AMD EPYC, Intel Xeon).", "r²SCAN+rVV10 relaxations in our DFT code, where the defect's forms at the wall's places differed, from each other's, 3 runs (191 atoms): 386 to 3,565 s each on 16 vCPUs (AMD EPYC, Intel Xeon).", "a search by the learned potential PET-MAD for forms of the defect with one anion moved far, and r²SCAN+rVV10 relaxations in our DFT code of any low ones, 8 runs (191 atoms): 208 to 1,644 s each on 16 vCPUs (AMD EPYC, Intel Xeon).", "r²SCAN+rVV10 elastic bands of one step of the wall, in our DFT code, with starts or steps proposed by the learned potential PET-MAD, 3 runs (191 atoms): 2,171 to 3,767 s each on 16 vCPUs (AMD EPYC, Intel Xeon).", "r²SCAN+rVV10 elastic band in our DFT code, repeated with more images, with starts or steps proposed by the learned potential PET-MAD, 2 runs (191 atoms): 1,063 to 4,661 s each on 16 vCPUs (AMD EPYC, Intel Xeon).", "r²SCAN+rVV10 single points in our DFT code, with a search for lower electronic states, 2 runs (191 to 192 atoms): 1,169 to 7,743 s each on 16 vCPUs (AMD EPYC, Intel Xeon).", "r²SCAN relaxation of the unit cell in our DFT code, with starts or steps proposed by the learned potential PET-MAD, and its Berry phases (12 atoms): 61 s on 8 vCPUs (AMD EPYC).", "r²SCAN single points in our DFT code, with a search for lower electronic states, 2 runs (191 to 192 atoms): 1,146 to 4,037 s each on 16 vCPUs (AMD EPYC, Intel Xeon).", "PBEsol relaxation of the unit cell in our DFT code, with starts or steps proposed by the learned potential PET-MAD, and its Berry phases (12 atoms): 63 s on 8 vCPUs (AMD EPYC).", "PBEsol single points in our DFT code, with a search for lower electronic states, 2 runs (191 to 192 atoms): 296 to 653 s each on 16 vCPUs (AMD EPYC).", "LDA relaxation of the unit cell in our DFT code, with starts or steps proposed by the learned potential PET-MAD, and its Berry phases (12 atoms): 55 s on 8 vCPUs (AMD EPYC).", "LDA single points in our DFT code, with a search for lower electronic states, 2 runs (191 to 192 atoms): 282 to 531 s each on 16 vCPUs (AMD EPYC).", "HSE06 relaxation of the unit cell in our DFT code, with starts or steps proposed by the learned potential PET-MAD (12 atoms): 63 s on 8 vCPUs (AMD EPYC).", "HSE06 single points in our DFT code, with a search for lower electronic states (192 atoms): 195 s on one H100.", "HSE06 single points in our DFT code, with a search for lower electronic states (191 atoms): 7,693 s on 32 vCPUs (AMD EPYC)."]}